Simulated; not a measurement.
{"formula": "Nb5Ru6Au", "space_group": "Immm", "property": "orbital make-up of the electronic states", "method": {"name": "r²SCAN, with Löwdin's projections of the states", "program": "our DFT code", "known_error": "In our tests on 61 crystals, our DFT code and VASP agreed within 0.05 eV on a centre and 1 point on a share nine times in ten, but another choice of orbitals often changes a share by 10 to 60% of itself, and typically moves a centre by 0.1 eV, or by 0.3 for an early metal's d and 0.7 for a metal's p."}, "notes": ["Our DFT code projects the states on free atoms' orbitals, made orthogonal by Löwdin's method, and our own script averages over energy, so counts and shares are approximate.", "A shell's centre is the mean energy of the middle 80% of its filled states, over all its element's atoms, and its marks are the means around their 10% and 90% points. Its count includes its share of the bonds, so a formally empty shell has one too.", "Energies are from the Fermi level, and states are counted down to −12 eV, or −17 for Nb 4d. A shell may have gaps between its marks, so its centre is a mean and needn't be a level. Weight in a distant band can pull a mark far out, and the centre too.", "Densities of states are of both spins, and are converged to about 5%, except beside narrow peaks and in dips. Those at the Fermi level are averaged over about 0.1 eV, so beside a steep edge they take in its tail.", "The rest of the states lies in shells that aren't named, such as most elements' outer s, or in no orbital, as between the atoms. Most metals' empty p shells aren't projected on, so their neighbours' counts and shares take in part of that weight.", "These states are calculated without spin–orbit coupling, which would split Au 5d."], "values": {"filled_shells": {"Nb 4d": {"electrons_per_atom": 4.0, "centre_eV": -3.39, "lower_mark_eV": -5.4, "upper_mark_eV": -1.0}, "Ru 4d": {"electrons_per_atom": 7.3, "centre_eV": -3.1, "lower_mark_eV": -5.1, "upper_mark_eV": -1.2}, "Au 5d": {"electrons_per_atom": 9.5, "centre_eV": -5.4, "lower_mark_eV": -6.2, "upper_mark_eV": -2.5}}, "states_at_the_fermi_level_per_eV_per_atom": 0.84, "mean_states_per_eV_per_atom_in_ranges_from_the_fermi_level": {"−1.5 to 0 eV": 0.62, "−0.3 to 0 eV": 0.59, "0 to 0.3 eV": 0.95, "0 to 1.5 eV": 1.22}, "shares_at_the_fermi_level_percent": {"Nb 4d": 49, "Ru 4d": 41, "Au 5d": 1, "the rest": 8}, "states_at_the_fermi_level_per_eV_per_atom_of_its_element": {"Nb 4d": 0.99, "Ru 4d": 0.7, "Au 5d": 0.13}}, "structure": {"cell": {"a": 4.359, "b": 6.723, "c": 12.879}, "sites": [["Nb", "2a", 0, 0, 0], ["Nb", "4i", 0, 0, 0.3511], ["Nb", "4j", 0.5, 0, 0.1769], ["Ru", "4h", 0, 0.2778, 0.5], ["Ru", "8l", 0, 0.2294, 0.1711], ["Au", "2d", 0.5, 0, 0.5]], "relaxed_in": "r²SCAN", "starting_structure": "a calculated one from the Alexandria database"}, "ground_state": {"method": "r²SCAN", "program": "our DFT code", "energy_above_hull_meV_per_atom": 47, "magnetic_order": "none"}, "notes_on_the_results": {"notes": ["Within 1.5 eV of the Fermi level the density of states, per eV and atom and averaged over about 0.1 eV, is highest (1.47) at +1.10 eV. Within 1.5 eV of the Fermi level it is lowest (0.34) at −0.50 eV."]}, "run_times": {"this_property": ["Our DFT code, r²SCAN single point with density of states (12 atoms, 9×9×9 k-mesh, 16×16×16 k-mesh for the density of states): 63 s on 16 vCPUs (AMD EPYC)."]}}